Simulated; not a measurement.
{"formula": "Cu2InGaSe4", "space_group": "I-42m", "property": "phonon spectrum", "method": {"name": "harmonic phonons by finite displacements in r²SCAN", "program": "The DFT code for the forces and phonopy 4.13 for the interpolation, with our own scripts for the force constants and sums", "known_error": "In our tests of r²SCAN on insulators without moments, the highest optical frequency at Γ, without any longitudinal shift, was typically 1.3% from the measured one (91 crystals) and the entropy at 298 K 1.2% (62), with nine in ten within about 6 and 4%, but one soft polar mode was 30% too low."}, "notes": ["The force constants are from frozen waves at 4 distinct wavevectors, on a superlattice that is at least 11 Å across.", "The sums over the modes are given whether or not the crystal survives to each temperature, and leave out anharmonicity and thermal expansion.", "An instability between the calculated wavevectors could be missed, as could a weak one to a uniform strain.", "The Debye temperature is that of a Debye spectrum with the same mean frequency, and can lie far from the usual one, which rests on the sound waves.", "The dispersion's lines are in the reciprocal axes of the conventional cell, and run from Γ up to the wave that doubles the primitive cell. A point with * is interpolated, which is least sure for the lowest branches, and can make a real mode imaginary. Without the LO–TO splitting, its longitudinal modes may be too low at ζ = 0, and any interpolated point is less sure.", "Wavevectors q are in the reciprocal axes of the conventional cell.", "The remaining notes are on the crystal's structure and ground state.", "r²SCAN puts Cu's and Ag's filled d levels too high, so such a compound's gap is typically 0.6 to 1.1 eV too narrow, and can close."], "caution": "Some of these results are doubtful; see the notes after them.", "values": {"has_imaginary_modes": false, "highest_frequency_cm-1": 263, "optical_frequencies_at_gamma_cm-1": [58, 58, 66, 77, 90, 90, 142, 153, 153, 173, 182, 183, 183, 191, 200, 202, 202, 217, 225, 225, 251], "frequencies_at_zone_boundary_cm-1": {"q = (1/2, 1/2, 0)": [45, 47, 50, 50, 52, 58, 78, 80, 129, 134, 142, 145, 182, 183, 186, 191, 193, 198, 199, 200, 217, 225, 228, 256], "q = (0, 0, 1)": [51, 51, 53, 54, 54, 64, 77, 77, 103, 109, 159, 159, 181, 186, 186, 188, 190, 197, 200, 200, 213, 228, 228, 263], "q = (1/2, 0, 1/2)": [52, 54, 61, 62, 70, 77, 84, 85, 112, 117, 140, 143, 173, 182, 185, 186, 196, 196, 201, 210, 212, 236, 238, 243]}, "dispersion_cm-1": {"(ζ, 0, 0)": {"ζ = 0": [0, 0, 0, 58, 58, 66, 77, 90, 90, 142, 153, 153, 173, 182, 183, 183, 191, 200, 202, 202, 217, 225, 225, 251], "ζ = 1/4*": [31, 39, 57, 62, 63, 67, 74, 86, 88, 142, 146, 146, 178, 178, 185, 186, 188, 201, 201, 209, 212, 230, 231, 246], "ζ = 1/2*": [51, 57, 61, 61, 73, 80, 80, 84, 105, 128, 132, 147, 172, 182, 183, 188, 193, 198, 201, 209, 213, 235, 240, 241], "ζ = 3/4*": [52, 57, 58, 62, 62, 69, 79, 79, 110, 114, 143, 155, 176, 184, 186, 190, 191, 193, 201, 209, 211, 229, 236, 255], "ζ = 1": [51, 51, 53, 54, 54, 64, 77, 77, 103, 109, 159, 159, 181, 186, 186, 188, 190, 197, 200, 200, 213, 228, 228, 263]}, "(ζ, ζ, 0)": {"ζ = 0": [0, 0, 0, 58, 58, 66, 77, 90, 90, 142, 153, 153, 173, 182, 183, 183, 191, 200, 202, 202, 217, 225, 225, 251], "ζ = 1/8*": [22, 24, 44, 58, 64, 65, 75, 87, 89, 142, 149, 149, 175, 181, 184, 186, 189, 199, 202, 206, 215, 226, 230, 248], "ζ = 1/4*": [38, 47, 57, 61, 63, 76, 77, 79, 88, 143, 144, 145, 177, 180, 185, 189, 190, 197, 202, 209, 213, 227, 233, 247], "ζ = 3/8*": [46, 53, 53, 57, 58, 63, 70, 82, 112, 140, 142, 145, 179, 182, 186, 193, 194, 194, 201, 206, 215, 228, 229, 253], "ζ = 1/2": [45, 47, 50, 50, 52, 58, 78, 80, 129, 134, 142, 145, 182, 183, 186, 191, 193, 198, 199, 200, 217, 225, 228, 256]}, "(0, 0, ζ)": {"ζ = 0": [0, 0, 0, 58, 58, 66, 77, 90, 90, 142, 153, 153, 173, 182, 183, 183, 191, 200, 202, 202, 217, 225, 225, 251], "ζ = 1/4*": [17, 17, 30, 58, 58, 64, 75, 88, 88, 141, 154, 154, 174, 183, 184, 184, 189, 200, 201, 201, 218, 225, 225, 252], "ζ = 1/2*": [32, 32, 56, 58, 58, 60, 73, 83, 83, 135, 157, 157, 178, 182, 184, 184, 189, 197, 201, 201, 218, 226, 226, 257], "ζ = 3/4*": [44, 44, 55, 57, 57, 65, 79, 79, 85, 123, 159, 159, 181, 183, 185, 185, 194, 194, 200, 200, 215, 227, 227, 261], "ζ = 1": [51, 51, 53, 54, 54, 64, 77, 77, 103, 109, 159, 159, 181, 186, 186, 188, 190, 197, 200, 200, 213, 228, 228, 263]}}, "density_of_states": {"bin_width_cm-1": 20, "percent_of_modes": [0, 1, 14, 15, 5, 2, 6, 7, 4, 21, 12, 8, 4, 0]}, "mean_frequency_cm-1": 145, "mean_frequency_by_element_cm-1": {"Cu": 117, "In": 121, "Ga": 170, "Se": 159}, "debye_temperature_of_the_mean_frequency_K": 278, "widest_gap_cm-1": 13, "branch_groups": [{"branches": 12, "range_cm-1": [0, 159], "kinetic_energy_percent": {"Cu": 38, "Se": 35, "In": 16, "Ga": 11}}, {"branches": 12, "range_cm-1": [172, 263], "kinetic_energy_percent": {"Se": 65, "Ga": 14, "Cu": 12}}], "zero_point_energy_meV_per_atom": 27.0, "vibrational_free_energy_meV_per_atom": {"50 K": 26, "100 K": 21, "200 K": -2, "298 K": -36, "600 K": -184, "1000 K": -440}, "vibrational_entropy_J_per_K_mol_atoms": {"50 K": 5.5, "100 K": 14.6, "200 K": 28.6, "298 K": 37.9, "600 K": 54.9, "1000 K": 67.5}, "isochoric_heat_capacity_J_per_K_mol_atoms": {"50 K": 9.1, "100 K": 17.2, "200 K": 22.5, "298 K": 23.8, "600 K": 24.6, "1000 K": 24.8}, "isochoric_specific_heat_at_298_K_J_per_g_K": 0.303, "mean_on_site_force_constant_N_per_m": {"Cu": 62, "In": 130, "Ga": 143, "Se": 136}, "rms_displacement_along_one_axis_at_298_K_Å": {"Cu": 0.133, "In": 0.107, "Ga": 0.1, "Se": 0.099}, "rms_displacement_along_one_axis_at_0_K_Å": {"Cu": 0.054, "In": 0.041, "Ga": 0.044, "Se": 0.042}, "rms_displacement_by_axis_at_298_K_Å": {"Cu": {"c": 0.139, "perpendicular to c": 0.13}, "In": {"c": 0.112, "perpendicular to c": 0.104}, "Ga": {"c": 0.1, "perpendicular to c": 0.099}, "Se": {"c": 0.098, "perpendicular to c": 0.1}}}, "structure": {"cell": {"a": 5.708, "c": 11.356}, "sites": [["Cu", "4d", 0, 0.5, 0.25], ["In", "2a", 0, 0, 0], ["Ga", "2b", 0, 0, 0.5], ["Se", "8i", 0.2359, 0.2359, 0.3658]], "relaxed_in": "r²SCAN", "starting_structure": "a calculated one from the Alexandria database"}, "ground_state": {"method": "r²SCAN", "program": "dft", "energy_above_hull_meV_per_atom": 5, "magnetic_order": "none"}, "notes_on_the_results": {"notes": ["With so small a gap the electrons are smeared by 0.15 eV, as a metal's are, which can put some of them across it.", "The band gap in r²SCAN is too small for Born charges, so the LO–TO splitting is left out near Γ, and the top of each band of modes may be too low. So may the highest frequency, and any gap between the bands may be too wide or not be real.", "The zone's boundary is listed only where a wave doubles the cell. The softest mode there has 54% of its kinetic energy on Cu and 46% on Se, and moves the atoms mostly perpendicular to c. Cu moves furthest."]}, "run_times": {"this_property": ["r²SCAN single point (8 atoms, 576 k-points): 31 s on 4 vCPUs (AMD EPYC).", "r²SCAN single point, 34 runs: from 34 s (8 atoms, 576 k-points) to 1.8 min (16 atoms, 288 k-points) on 16 vCPUs (AMD EPYC), summing to 40 min.", "phonopy, phonon spectrum and thermal properties from given force constants (8 atoms): 2 s on 4 vCPUs (AMD EPYC).", "phonopy, phonon density of states from given force constants (8 atoms): 1 s on 4 vCPUs (AMD EPYC).", "phonopy, phonon dispersion from given force constants (8 atoms): 1 s on 4 vCPUs (AMD EPYC).", "Together these used 11 vCPU-hours."]}}